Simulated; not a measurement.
{"formula": "InAlSb2", "space_group": "P-4m2", "property": "point defect", "of": {"defect": "Dy on In's site"}, "method": {"name": "r²SCAN+rVV10 supercell at one k-point, searched from several starting structures in PBEsol, corrected for its size, and set against HSE06's band edges, with the 4f electrons of Dy held in the core, as many as Dy³⁺ has", "program": "VASP 6.6.1, with our DFT code for the band edges and the permittivity, and pydefect 0.10.1 for the correction", "known_error": "This sort of defect wasn't checked systematically, but donors' levels deeper than 0.1 eV were 0.4 eV from measured ones on average, and anion vacancies' 0.6 eV; any level at which the 4f shell of Dy gains or loses an electron is missing, and so is any charge that needs one; formation energies were 0.5 eV off for Schottky and Frenkel pairs, nearly all in halides, and a like calculation of neutral oxygen vacancies was 0.8 eV off."}, "notes": ["Charges from +2 to −2 were calculated, in a supercell of 48 atoms whose images lie 11.8 Å apart. There, at one mean-value k-point, away from Γ, VASP relaxed 16 defect structures with PBEsol, and then, with r²SCAN+rVV10, the best at each charge that the defect held. A relaxation stops, often at its first step in the second functional, once it is predicted to gain under 4 meV more in the first or 8 meV in the second, and that gain is counted. One that runs out of steps may have up to 50 meV left. The size correction (after Kumagai and Oba) uses a static permittivity of 13.5 to 13.8 by axis.", "The 4f electrons of Dy are held in the core, so any band edge, level or trapping that they would bring is left out.", "The remaining notes are on the crystal's structure and ground state.", "Without spin–orbit coupling, a narrow gap in r²SCAN+rVV10 of a compound of Sb, Te, Hg or Tl can be too wide as well as too narrow.", "With spin–orbit coupling a gap in r²SCAN+rVV10 is usually too narrow, so it needn't be nearer the real one than the gap without."], "caution": "Some of these results are doubtful; see the notes after them.", "structure": {"cell": {"a": 4.476, "c": 6.34}, "sites": [["In", "1a", 0, 0, 0], ["Al", "1c", 0.5, 0.5, 0.5], ["Sb", "2g", 0, 0.5, 0.2669]], "relaxed_in": "r²SCAN+rVV10", "starting_structure": "a calculated one from the Materials Project"}, "values": {"host_band_gap_eV": 1.26, "stable_charges": [0], "transition_levels": [], "formation_energy_with_fermi_level_at_valence_band_top_eV": {"0": 1.88, "-1": 3.49, "-2": 5.29}, "formation_energy_with_fermi_level_in_mid_gap_eV": 1.88, "growth_for_these_energies": {"favours_the_defect": "most", "chemical_potentials_from_elements_at_0_K_eV": {"Dy": -2.79, "In": -0.4}, "in_equilibrium_with": ["the phases into which the crystal would decompose, in its place", "solid InSb from the Materials Project", "solid DySb from the Materials Project"]}}, "ground_state": {"method": "r²SCAN+rVV10", "program": "our DFT code", "energy_above_hull_meV_per_atom": 8, "magnetic_order": "none"}, "notes_on_the_results": {"notes": ["Aligned by the mean electrostatic potential, HSE06's valence-band top lies 0.16 eV below r²SCAN+rVV10's, and its conduction-band bottom 0.10 eV above r²SCAN+rVV10's, whose gap is 0.99 eV with the supercell's settings. These values leave out spin–orbit coupling, which narrows the ground state's gap by 0.22 eV. Unless it is said below, a deep level stays put while those edges move, so its depth changes by that edge's shift.", "The defect is neutral at every Fermi level, with no level in the gap. No negative state was found to be stable in the gap (though the crossing (0/−1) lies only 0.35 eV inside the conduction band).", "At a charge of 0, it has 4 Sb at 2.92 Å, where In had 4 Sb at 2.81 Å.", "These energies put the crystal 6 meV per atom above its competing phases of other formulas, which is within the functional's error, so it is taken as level with them, which narrows the chemical potentials' range or fixes them.", "With the Fermi level at the valence-band top, the formation energy is 3.10 eV at a charge of +2. By these runs that charge is never stable, and in a larger cell the defect may not keep it.", "At a charge of −1 and −2, where it isn't stable, the last carriers may be the band's own, which only so small a cell holds near the defect. An electron that might trap itself beside it wasn't sought. Only the nearest neighbours are listed, so longer bonds may be left out.", "The remaining notes are on the crystal's structure and ground state.", "The crystal lies 8 meV per atom above another structure of this formula, one from Alexandria in space group I-42d."]}, "run_times": {"this_property": ["Our DFT code, r²SCAN single point, 2 runs (4 atoms): 3 s (294 k-points) and 6 s (72 k-points) on 4 vCPUs.", "Our DFT code, r²SCAN single point with band energies, 3 runs (4 atoms): from 4 s (245 k-points, bands at 4 k-points) to 13 s (72 k-points, bands at 66 k-points) on 4 vCPUs (Intel Xeon), summing to 27 s.", "Our DFT code, HSE06 single point with band energies (4 atoms, 108 k-points, bands at 2 k-points): 17 s on 16 vCPUs (AMD EPYC).", "Our DFT code, r²SCAN DFPT Γ-point phonons, permittivity and Born charges with their ground state (4 atoms, 245 k-points, further k-points of its own for the field's response): 78 s on 4 vCPUs (Intel Xeon Platinum 8488C).", "pydefect, finite-size charge corrections, 16 runs: 2 s each on 4 vCPUs (AMD EPYC), summing to 32 s.", "Its runs, timed or not, include those on the perfect crystal, and any on an element, but not those behind its hull of competing phases."]}}